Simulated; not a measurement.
{"formula": "EuAl2Si2O8", "space_group": "P-3c1", "property": "refractive index and optical absorption", "method": {"name": "r²SCAN by independent particles, moved to HSE06's gap, without excitons, local fields, phonons or spin–orbit coupling", "program": "dft", "known_error": "We have no test on magnets, and in our tests on 54 other crystals with direct gaps over 1.2 eV, it missed the refractive index measured below the gap by 3% on average."}, "notes": ["The onsets share the error of HSE06's gap. In our tests on three rock-salt chalcogenides of divalent europium, HSE06's gap was 1 to 1.5 eV narrower than the measured one, and we have no test on its other compounds.", "The remaining notes are on the crystal's structure and ground state.", "r²SCAN can make the volume of a compound of divalent Eu 5% too small.", "r²SCAN puts europium's filled 4f states too high, so the real gap may be much wider than r²SCAN's.", "r²SCAN can choose the wrong magnetic order, or give one to a crystal that really has none."], "caution": "Some of these results are doubtful; see the notes after them.", "structure": {"cell": {"a": 5.198, "c": 15.201}, "sites": [["Eu", "2b", 0, 0, 0], ["Al", "4d", "1/3", "2/3", 0.1444], ["Si", "4d", "1/3", "2/3", 0.3607], ["O", "4d", "1/3", "2/3", 0.2564], ["O", "12g", 0.0124, 0.4105, 0.3995]], "relaxed_in": "r²SCAN", "starting_structure": "a guess, made by putting other elements into another crystal's structure, and relaxing or resizing it with learned potentials"}, "values": {"refractive_index_at_long_wavelengths": 1.56, "electronic_permittivity": 2.44, "refractive_index_at_589_nm": 1.58, "refractive_index_at_589_nm_by_polarisation": {"across c": 1.57, "along c": 1.58}, "birefringence_at_long_wavelengths": 0.005, "birefringence_at_589_nm": 0.005, "abbe_number": 56, "onset_of_direct_absorption_at_1_per_μm_eV": 4.61, "onset_above_band_gap_eV": 1.64, "onset_of_direct_absorption_at_10_per_μm_eV": 5.01, "direct_absorption_at_589_nm_per_μm": 0, "efficiency_of_an_ideal_solar_cell_0.5_μm_thick_by_direct_absorption_percent": 0.1}, "ground_state": {"method": "r²SCAN", "program": "dft", "energy_above_hull_meV_per_atom": 0, "magnetic_order": "ferromagnetic", "kind_of_order_is_decided_in_this_method": false}, "notes_on_the_results": {"notes": ["Every transition is moved up by 2.30 eV, which makes the least direct gap 2.99 eV, as in HSE06. The band gap in HSE06 is 2.97 eV, and without phonons nothing is absorbed between the two.", "The transition across r²SCAN's least direct gap, at Γ, is forbidden or nearly so: its Kane energy 2|p|²/m is under 0.01 eV. No transition at that point up to 3.0 eV higher has a mean Kane energy of 1 eV.", "Direct absorption that is under 1 per μm, but can still matter in a thick piece, begins at the least direct gap of 2.99 eV.", "The polarisations' onsets lie close together: their spread, from where one reaches 1 per μm to where all do, is 0.02 eV.", "Up to 10 eV, the mean ε₂, smoothed by 0.1 eV, has a peak of 0.98 at 5.2 eV.", "Sunlight (AM1.5G) offers 2.0 mA/cm² above the band gap of 2.97 eV, of which a film 500 nm thick on a mirror, with no reflection at its front, absorbs 0.1. With only the radiative loss of a perfect absorber with that gap, a film's efficiency would be 0.1%. That is as uncertain as the absorption near the edge.", "The shift exceeds the gap that it corrects, so the strength of the absorption near the edge is uncertain. Where that absorption is strong, the index is uncertain too, even at long wavelengths. In a magnet one shift for all transitions is crude, and those within an ion's own shell, which colour many such crystals, are missing. r²SCAN misplaces the f levels of Eu, so the transitions from or to them are unreliable.", "The remaining notes are on the crystal's structure and ground state.", "The magnetic order is undecided, since the lowest states are too close to rank with confidence.", "The gap depends on the order: in r²SCAN and on the same k-points, another state, with opposed spins and no net moment, has a gap that is 0.07 eV wider."]}, "run_times": {"this_property": ["HSE06 single point with band energies (26 atoms, 36 k-points, bands at 3 k-points, spin-polarised): 1.7 min on 16 vCPUs (Intel Xeon).", "r²SCAN single point with independent-particle optics (26 atoms, 196 k-points, 187 bands, k·p interpolation between the k-points, spin-polarised): 2.2 min on 16 vCPUs (Intel Xeon).", "r²SCAN single point with independent-particle optics (26 atoms, 196 k-points, 1 k-point for the optics, 58 empty bands, spin-polarised): 54 s on 16 vCPUs (Intel Xeon).", "Together these used 78 vCPU-minutes."]}}